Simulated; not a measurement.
{"material": "amorphous Ta₀.₆P₀.₄O₂.₅ on GaN", "family": "amorphous insulators on GaN and silicon carbide", "design": {"channel": "GaN", "host": "Ta", "guest": "P", "share": 0.4, "nitrogen": 0}, "what": "one periodic stack of amorphous Ta₀.₆P₀.₄O₂.₅ and GaN(0001), with two interfaces", "formula": "Ga120Ta18H18N120O84P12", "method": "Quenched from the melt with the learned potential PET-MAD, and partly relaxed in r²SCAN with the channel's inner planes held. The barriers use this stack's line-up, HSE06 edges for the channel, and dielectric-dependent PBE0 edges for the vibrating glass. The channel is two mirrored halves, whose backs are capped with hydrogen and face each other across a gap.", "check_against_measurements": {"summary": "Barriers for holes were compared with 18 photoemission values from three groups, mostly of simple oxides on GaN. A change of insulator within one group's values was 0.63 eV off, against 1.03 eV for predicting no change, but among the metal oxides alone it was hardly better than predicting no change. Barriers for electrons failed the same check (1.6 eV off, no better than no change), and oxynitrides, the interface's own dipole and the other properties are unchecked.", "properties": {"barrier for holes": {"bar": "missed, with an error in a change of 0.63 eV, where 0.5 was allowed and predicting no change gives 1.03", "least_change_taken_as_resolved": "0.65 eV"}}, "failed": {"barrier for electrons": "an error in a change of 1.63 eV, against a bar of 0.50 and 1.60 for predicting no change"}}, "known_limit": "Against 12 measured cases on GaN and SiC, ten of this method's conduction edges were within about 0.8 eV, as often high as low. MgO's was about 3 eV too low, and that of an oxide of Al and Ti 1.5 eV too high. So a change in the barrier for electrons between insulators was no better than predicting none.", "caveats": ["By our own rule, a cell is partly crystallised if its cations' strongest Bragg peak is over half a perfect crystal's. Glassy ones have 0.15 to 0.4 of it, and some lie between.", "The hybrid's gaps of these glasses can miss those of real films by about 2 eV either way. Silica's is 9.9 eV against a measured 8.9 (Afanas'ev and Stesmans, 2000), and MgO's barriers on GaN are 2.3 eV for holes and 0.1 for electrons, against a measured 1.2 and 2.8 (Supardan and colleagues, 2019)."], "against_photoemission": "This very pair wasn't compared. In the check's Ta₂O₅ on GaN, the insulator's conduction edge over the channel's valence edge is 0.78 eV above one group's measured value, and the barrier for holes is 0.44 eV above one group's measured value. This design may miss by another amount.", "quench_ps": 14.1, "partly_crystallised": false, "strongest_bragg_peak_of_the_cations": 0.25, "barriers_ev": {"electrons": 1.45, "holes": 1.704}, "r2scan_gap_at_one_k_point_ev": 1.905, "largest_force_left_ev_angstrom": 0.115, "structure_from_learned_potential": {"lattice_angstrom": [[9.567, 5.524, 0.0], [-9.567, 5.524, 0.0], [0.0, 0.0, 47.723]], "sites_fractional": [["Ga", 0.0002, 0.5028, 0.5887], ["Ga", 0.1678, 0.8358, 0.585], ["Ga", 0.9971, 0.006, 0.5884], ["Ga", 0.1618, 0.3339, 0.5884], ["Ga", 0.3289, 0.6657, 0.5873], ["Ga", 0.3297, 0.1667, 0.5877], ["Ga", 0.5016, 0.5085, 0.5901], ["Ga", 0.6681, 0.8374, 0.5853], ["Ga", 0.4945, 0.0003, 0.5882], ["Ga", 0.6686, 0.3357, 0.5892], ["Ga", 0.8321, 0.6698, 0.5806], ["Ga", 0.8313, 0.1701, 0.5871], ["N", 0.1638, 0.6666, 0.5734], ["N", 0.3334, 0.0045, 0.5726], ["N", 0.1654, 0.1698, 0.5745], ["N", 0.3333, 0.4988, 0.575], ["N", 0.4974, 0.8334, 0.575], ["N", 0.501, 0.3388, 0.5773], ["N", 0.6643, 0.6665, 0.5728], ["N", 0.8321, 0.004, 0.5732], ["N", 0.662, 0.1675, 0.5749], ["N", 0.8339, 0.5029, 0.5742], ["N", 0.998, 0.8389, 0.5744], ["N", 0.998, 0.3369, 0.5737], ["Ga", 0.166, 0.6658, 0.5331], ["Ga", 0.3343, 0.0014, 0.5328], ["Ga", 0.1668, 0.1675, 0.5338], ["Ga", 0.3332, 0.4991, 0.534], ["Ga", 0.4989, 0.8335, 0.5337], ["Ga", 0.5003, 0.3344, 0.5348], ["Ga", 0.6644, 0.6658, 0.5322], ["Ga", 0.8339, 0.0012, 0.5331], ["Ga", 0.6659, 0.1664, 0.5339], ["Ga", 0.8339, 0.4985, 0.5329], ["Ga", 0.0013, 0.836, 0.5327], ["Ga", 0.0002, 0.3338, 0.5335], ["N", 0.0, 0.5, 0.5201], ["N", 0.1667, 0.8333, 0.5201], ["N", 0.0, 0.0, 0.5201], ["N", 0.1667, 0.3333, 0.5201], ["N", 0.3333, 0.6667, 0.5201], ["N", 0.3333, 0.1667, 0.5201], ["N", 0.5, 0.5, 0.5201], ["N", 0.6667, 0.8333, 0.5201], ["N", 0.5, 0.0, 0.5201], ["N", 0.6667, 0.3333, 0.5201], ["N", 0.8333, 0.6667, 0.5201], ["N", 0.8333, 0.1667, 0.5201], ["Ga", 0.0, 0.5, 0.4791], ["Ga", 0.1667, 0.8333, 0.4791], ["Ga", 0.0, 0.0, 0.4791], ["Ga", 0.1667, 0.3333, 0.4791], ["Ga", 0.3333, 0.6667, 0.4791], ["Ga", 0.3333, 0.1667, 0.4791], ["Ga", 0.5, 0.5, 0.4791], ["Ga", 0.6667, 0.8333, 0.4791], ["Ga", 0.5, 0.0, 0.4791], ["Ga", 0.6667, 0.3333, 0.4791], ["Ga", 0.8333, 0.6667, 0.4791], ["Ga", 0.8333, 0.1667, 0.4791], ["N", 0.1667, 0.6667, 0.4657], ["N", 0.3333, 1.0, 0.4657], ["N", 0.1667, 0.1667, 0.4657], ["N", 0.3333, 0.5, 0.4657], ["N", 0.5, 0.8333, 0.4657], ["N", 0.5, 0.3333, 0.4657], ["N", 0.6667, 0.6667, 0.4657], ["N", 0.8333, 1.0, 0.4657], ["N", 0.6667, 0.1667, 0.4657], ["N", 0.8333, 0.5, 0.4657], ["N", 0.0, 0.8333, 0.4657], ["N", 1.0, 0.3333, 0.4657], ["Ga", 0.1667, 0.6667, 0.4247], ["Ga", 0.3333, 1.0, 0.4247], ["Ga", 0.1667, 0.1667, 0.4247], ["Ga", 0.3333, 0.5, 0.4247], ["Ga", 0.5, 0.8333, 0.4247], ["Ga", 0.5, 0.3333, 0.4247], ["Ga", 0.6667, 0.6667, 0.4247], ["Ga", 0.8333, 1.0, 0.4247], ["Ga", 0.6667, 0.1667, 0.4247], ["Ga", 0.8333, 0.5, 0.4247], ["Ga", 0.0, 0.8333, 0.4247], ["Ga", 1.0, 0.3333, 0.4247], ["N", 0.0, 0.5, 0.4112], ["N", 0.1667, 0.8333, 0.4112], ["N", 0.0, 0.0, 0.4112], ["N", 0.1667, 0.3333, 0.4112], ["N", 0.3333, 0.6667, 0.4112], ["N", 0.3333, 0.1667, 0.4112], ["N", 0.5, 0.5, 0.4112], ["N", 0.6667, 0.8333, 0.4112], ["N", 0.5, 0.0, 0.4112], ["N", 0.6667, 0.3333, 0.4112], ["N", 0.8333, 0.6667, 0.4112], ["N", 0.8333, 0.1667, 0.4112], ["Ga", 0.0, 0.5, 0.3702], ["Ga", 0.1667, 0.8333, 0.3702], ["Ga", 0.0, 0.0, 0.3702], ["Ga", 0.1667, 0.3333, 0.3702], ["Ga", 0.3333, 0.6667, 0.3702], ["Ga", 0.3333, 0.1667, 0.3702], ["Ga", 0.5, 0.5, 0.3702], ["Ga", 0.6667, 0.8333, 0.3702], ["Ga", 0.5, 0.0, 0.3702], ["Ga", 0.6667, 0.3333, 0.3702], ["Ga", 0.8333, 0.6667, 0.3702], ["Ga", 0.8333, 0.1667, 0.3702], ["N", 0.1667, 0.6667, 0.3568], ["N", 0.3333, 1.0, 0.3568], ["N", 0.1667, 0.1667, 0.3568], ["N", 0.3333, 0.5, 0.3568], ["N", 0.5, 0.8333, 0.3568], ["N", 0.5, 0.3333, 0.3568], ["N", 0.6667, 0.6667, 0.3568], ["N", 0.8333, 1.0, 0.3568], ["N", 0.6667, 0.1667, 0.3568], ["N", 0.8333, 0.5, 0.3568], ["N", 0.0, 0.8333, 0.3568], ["N", 1.0, 0.3333, 0.3568], ["H", 0.3333, 1.0, 0.3355], ["H", 0.1667, 0.1667, 0.3355], ["H", 0.3333, 0.5, 0.3355], ["H", 0.5, 0.8333, 0.3355], ["H", 0.6667, 0.6667, 0.3355], ["H", 0.6667, 0.1667, 0.3355], ["H", 0.8333, 0.5, 0.3355], ["H", 0.0, 0.8333, 0.3355], ["H", 1.0, 0.3333, 0.3355], ["Ga", 0.008, 0.505, 0.9982], ["Ga", 0.1689, 0.8372, 0.0012], ["Ga", 0.9991, 0.0006, 0.9999], ["Ga", 0.1567, 0.3255, 0.9993], ["Ga", 0.3323, 0.6693, 0.0002], ["Ga", 0.3341, 0.1671, 0.0], ["Ga", 0.5039, 0.5056, 0.9979], ["Ga", 0.6651, 0.8377, 0.0029], ["Ga", 0.4992, 0.0047, 0.0018], ["Ga", 0.6721, 0.3402, 0.9997], ["Ga", 0.8374, 0.6733, 0.0021], ["Ga", 0.8247, 0.1626, 0.9986], ["N", 0.1673, 0.6683, 0.0143], ["N", 0.3326, 0.0047, 0.0151], ["N", 0.1672, 0.1668, 0.0133], ["N", 0.3297, 0.4967, 0.0108], ["N", 0.4969, 0.8345, 0.0144], ["N", 0.5023, 0.3381, 0.0118], ["N", 0.6661, 0.6688, 0.0144], ["N", 0.8346, 0.0031, 0.014], ["N", 0.6655, 0.1728, 0.0139], ["N", 0.8406, 0.506, 0.0126], ["N", 0.0033, 0.8389, 0.0143], ["N", 0.9933, 0.3318, 0.0125], ["Ga", 0.1663, 0.6665, 0.0545], ["Ga", 0.333, 0.0007, 0.0549], ["Ga", 0.1668, 0.1665, 0.0541], ["Ga", 0.3329, 0.4992, 0.0532], ["Ga", 0.499, 0.8333, 0.0549], ["Ga", 0.5005, 0.3341, 0.0535], ["Ga", 0.6662, 0.6664, 0.0547], ["Ga", 0.8343, 0.0012, 0.0545], ["Ga", 0.667, 0.1677, 0.0544], ["Ga", 0.8352, 0.5007, 0.0539], ["Ga", 0.001, 0.8348, 0.0547], ["Ga", 0.9986, 0.3331, 0.0536], ["N", 0.0, 0.5, 0.0678], ["N", 0.1667, 0.8333, 0.0678], ["N", 0.0, 0.0, 0.0678], ["N", 0.1667, 0.3333, 0.0678], ["N", 0.3333, 0.6667, 0.0678], ["N", 0.3333, 0.1667, 0.0678], ["N", 0.5, 0.5, 0.0678], ["N", 0.6667, 0.8333, 0.0678], ["N", 0.5, 0.0, 0.0678], ["N", 0.6667, 0.3333, 0.0678], ["N", 0.8333, 0.6667, 0.0678], ["N", 0.8333, 0.1667, 0.0678], ["Ga", 0.0, 0.5, 0.1088], ["Ga", 0.1667, 0.8333, 0.1088], ["Ga", 0.0, 0.0, 0.1088], ["Ga", 0.1667, 0.3333, 0.1088], ["Ga", 0.3333, 0.6667, 0.1088], ["Ga", 0.3333, 0.1667, 0.1088], ["Ga", 0.5, 0.5, 0.1088], ["Ga", 0.6667, 0.8333, 0.1088], ["Ga", 0.5, 0.0, 0.1088], ["Ga", 0.6667, 0.3333, 0.1088], ["Ga", 0.8333, 0.6667, 0.1088], ["Ga", 0.8333, 0.1667, 0.1088], ["N", 0.1667, 0.6667, 0.1223], ["N", 0.3333, 1.0, 0.1223], ["N", 0.1667, 0.1667, 0.1223], ["N", 0.3333, 0.5, 0.1223], ["N", 0.5, 0.8333, 0.1223], ["N", 0.5, 0.3333, 0.1223], ["N", 0.6667, 0.6667, 0.1223], ["N", 0.8333, 1.0, 0.1223], ["N", 0.6667, 0.1667, 0.1223], ["N", 0.8333, 0.5, 0.1223], ["N", 0.0, 0.8333, 0.1223], ["N", 1.0, 0.3333, 0.1223], ["Ga", 0.1667, 0.6667, 0.1633], ["Ga", 0.3333, 1.0, 0.1633], ["Ga", 0.1667, 0.1667, 0.1633], ["Ga", 0.3333, 0.5, 0.1633], ["Ga", 0.5, 0.8333, 0.1633], ["Ga", 0.5, 0.3333, 0.1633], ["Ga", 0.6667, 0.6667, 0.1633], ["Ga", 0.8333, 1.0, 0.1633], ["Ga", 0.6667, 0.1667, 0.1633], ["Ga", 0.8333, 0.5, 0.1633], ["Ga", 0.0, 0.8333, 0.1633], ["Ga", 1.0, 0.3333, 0.1633], ["N", 0.0, 0.5, 0.1767], ["N", 0.1667, 0.8333, 0.1767], ["N", 0.0, 0.0, 0.1767], ["N", 0.1667, 0.3333, 0.1767], ["N", 0.3333, 0.6667, 0.1767], ["N", 0.3333, 0.1667, 0.1767], ["N", 0.5, 0.5, 0.1767], ["N", 0.6667, 0.8333, 0.1767], ["N", 0.5, 0.0, 0.1767], ["N", 0.6667, 0.3333, 0.1767], ["N", 0.8333, 0.6667, 0.1767], ["N", 0.8333, 0.1667, 0.1767], ["Ga", 0.0, 0.5, 0.2177], ["Ga", 0.1667, 0.8333, 0.2177], ["Ga", 0.0, 0.0, 0.2177], ["Ga", 0.1667, 0.3333, 0.2177], ["Ga", 0.3333, 0.6667, 0.2177], ["Ga", 0.3333, 0.1667, 0.2177], ["Ga", 0.5, 0.5, 0.2177], ["Ga", 0.6667, 0.8333, 0.2177], ["Ga", 0.5, 0.0, 0.2177], ["Ga", 0.6667, 0.3333, 0.2177], ["Ga", 0.8333, 0.6667, 0.2177], ["Ga", 0.8333, 0.1667, 0.2177], ["N", 0.1667, 0.6667, 0.2311], ["N", 0.3333, 1.0, 0.2311], ["N", 0.1667, 0.1667, 0.2311], ["N", 0.3333, 0.5, 0.2311], ["N", 0.5, 0.8333, 0.2311], ["N", 0.5, 0.3333, 0.2311], ["N", 0.6667, 0.6667, 0.2311], ["N", 0.8333, 1.0, 0.2311], ["N", 0.6667, 0.1667, 0.2311], ["N", 0.8333, 0.5, 0.2311], ["N", 0.0, 0.8333, 0.2311], ["N", 1.0, 0.3333, 0.2311], ["H", 0.3333, 1.0, 0.2525], ["H", 0.1667, 0.1667, 0.2525], ["H", 0.3333, 0.5, 0.2525], ["H", 0.5, 0.8333, 0.2525], ["H", 0.6667, 0.6667, 0.2525], ["H", 0.6667, 0.1667, 0.2525], ["H", 0.8333, 0.5, 0.2525], ["H", 0.0, 0.8333, 0.2525], ["H", 1.0, 0.3333, 0.2525], ["O", 0.4504, 0.1135, 0.6747], ["O", 0.5893, 0.9337, 0.7098], ["O", 0.1534, 0.8641, 0.6722], ["O", 0.7052, 0.8202, 0.6217], ["O", 0.6206, 0.8187, 0.8583], ["O", 0.1032, 0.3159, 0.8336], ["O", 0.8179, 0.0005, 0.6739], ["Ta", 0.6857, 0.4183, 0.9252], ["O", 0.1281, 0.3302, 0.6267], ["Ta", 0.4494, 0.9967, 0.818], ["O", 0.1735, 0.648, 0.6737], ["O", 0.9861, 0.0062, 0.9607], ["P", 0.1837, 0.5658, 0.9408], ["O", 0.0046, 0.7109, 0.8128], ["O", 0.461, 0.989, 0.9651], ["O", 0.6067, 0.1028, 0.8408], ["O", 0.2106, 0.463, 0.9272], ["Ta", 0.7022, 0.7059, 0.9437], ["O", 0.7247, 0.594, 0.9143], ["Ta", 0.7032, 0.2187, 0.8725], ["O", 0.5502, 0.6522, 0.7121], ["O", 0.9673, 0.6286, 0.7628], ["O", 0.259, 0.447, 0.6767], ["P", 0.9979, 0.7521, 0.782], ["O", 0.5663, 0.2909, 0.8642], ["Ta", 0.6801, 0.8415, 0.6938], ["O", 0.051, 0.5096, 0.96], ["O", 0.3133, 0.6753, 0.9613], ["O", 0.1046, 0.1876, 0.6755], ["O", 0.4926, 0.6247, 0.822], ["P", 0.5943, 0.2089, 0.6877], ["O", 0.6528, 0.8319, 0.9642], ["O", 0.8821, 0.267, 0.8569], ["O", 0.9082, 0.1223, 0.9243], ["O", 0.8461, 0.7175, 0.9646], ["O", 0.8966, 0.0619, 0.7726], ["O", 0.6157, 0.9043, 0.7625], ["O", 0.3858, 0.6348, 0.7503], ["O", 0.2123, 0.667, 0.7855], ["O", 0.9305, 0.5992, 0.6709], ["O", 0.9894, 0.0371, 0.6257], ["P", 0.618, 0.7071, 0.6438], ["O", 0.6678, 0.3705, 0.6836], ["O", 0.6772, 0.0981, 0.8996], ["O", 0.7087, 0.3774, 0.9613], ["O", 0.3852, 0.131, 0.8306], ["O", 0.8698, 0.2176, 0.8068], ["P", 0.233, 0.3058, 0.6905], ["O", 0.4982, 0.3108, 0.9179], ["O", 0.3552, 0.2894, 0.6922], ["O", 0.757, 0.1766, 0.7587], ["O", 0.2701, 0.4215, 0.7895], ["O", 0.5477, 0.5448, 0.9599], ["Ta", 0.3121, 0.9926, 0.6446], ["Ta", 0.1703, 0.7241, 0.7459], ["O", 0.5794, 0.1677, 0.7192], ["Ta", 0.3149, 0.4633, 0.8261], ["Ta", 0.2192, 0.4378, 0.75], ["O", 0.7892, 0.8685, 0.7274], ["P", 0.5875, 0.789, 0.8287], ["O", 0.2533, 0.5858, 0.84], ["O", 0.7101, 0.8363, 0.808], ["O", 0.5009, 0.8754, 0.9231], ["O", 0.0831, 0.2615, 0.9634], ["O", 0.4574, 0.9872, 0.626], ["O", 0.4043, 0.4369, 0.7428], ["P", 0.4979, 0.5961, 0.7412], ["O", 0.3278, 0.1692, 0.9611], ["O", 0.291, 0.62, 0.6241], ["O", 0.3103, 0.1376, 0.626], ["O", 0.7086, 0.1915, 0.6721], ["O", 0.1653, 0.3093, 0.7203], ["O", 0.0227, 0.3205, 0.7656], ["O", 0.7427, 0.8511, 0.917], ["O", 0.4968, 0.851, 0.8164], ["O", 0.7176, 0.3681, 0.6263], ["O", 0.745, 0.1006, 0.9639], ["P", 0.4137, 0.2353, 0.8545], ["O", 0.2706, 0.8516, 0.8324], ["O", 0.3095, 0.9913, 0.9151], ["O", 0.9914, 0.4659, 0.8239], ["O", 0.183, 0.838, 0.9637], ["O", 0.9726, 0.3454, 0.6676], ["Ta", 0.5496, 0.0087, 0.7429], ["O", 0.1418, 0.1563, 0.9216], ["Ta", 0.692, 0.9797, 0.9326], ["Ta", 0.7579, 0.857, 0.7673], ["O", 0.1463, 0.862, 0.7714], ["O", 0.8342, 0.1748, 0.625], ["O", 0.62, 0.6548, 0.7621], ["O", 0.3527, 0.8736, 0.7382], ["O", 0.1923, 0.6809, 0.9205], ["Ta", 0.3137, 0.1574, 0.9228], ["O", 0.1465, 0.5481, 0.7352], ["O", 0.393, 0.3545, 0.8416], ["O", 0.8992, 0.8082, 0.779], ["O", 0.7817, 0.3769, 0.8984], ["O", 0.4827, 0.0443, 0.7809], ["Ta", 0.8284, 0.3929, 0.6572], ["O", 0.1766, 0.8465, 0.6222], ["O", 0.5337, 0.7589, 0.661], ["O", 0.5332, 0.5654, 0.6283], ["O", 0.0736, 0.7238, 0.7131], ["P", 0.9696, 0.3208, 0.83], ["Ta", 0.949, 0.1424, 0.6498], ["Ta", 0.1617, 0.4948, 0.649], ["O", 0.998, 0.4956, 0.6274], ["P", 0.0794, 0.7098, 0.6807], ["O", 0.3133, 0.1767, 0.8787], ["Ta", 0.158, 0.6657, 0.8208], ["P", 0.8844, 0.1936, 0.7735], ["O", 0.7206, 0.7147, 0.6665], ["Ta", 0.3294, 0.862, 0.9395], ["P", 0.0256, 0.1389, 0.943]]}, "structure_after_r2scan": {"lattice_angstrom": [[9.567, 5.524, 0.0], [-9.567, 5.524, 0.0], [0.0, 0.0, 47.723]], "sites_fractional": [["Ga", 0.0035, 0.5003, 0.5892], ["Ga", 0.1699, 0.8344, 0.5856], ["Ga", 0.9992, 0.0044, 0.588], ["Ga", 0.1649, 0.3318, 0.5878], ["Ga", 0.332, 0.6645, 0.5871], ["Ga", 0.3318, 0.1639, 0.5888], ["Ga", 0.5038, 0.5069, 0.59], ["Ga", 0.6683, 0.8361, 0.5853], ["Ga", 0.4964, 0.9974, 0.588], ["Ga", 0.6707, 0.3338, 0.5897], ["Ga", 0.8352, 0.6683, 0.5812], ["Ga", 0.834, 0.1694, 0.5884], ["N", 0.1657, 0.6648, 0.5738], ["N", 0.3353, 0.0031, 0.5728], ["N", 0.1685, 0.1673, 0.5746], ["N", 0.3359, 0.4975, 0.5747], ["N", 0.4981, 0.8319, 0.5742], ["N", 0.5029, 0.3368, 0.5776], ["N", 0.6679, 0.6668, 0.5733], ["N", 0.8334, 0.0035, 0.5737], ["N", 0.6649, 0.166, 0.5754], ["N", 0.8367, 0.5013, 0.5748], ["N", 0.0006, 0.8375, 0.5745], ["N", 1.0, 0.3347, 0.5739], ["Ga", 0.1663, 0.6655, 0.5334], ["Ga", 0.3345, 0.0013, 0.533], ["Ga", 0.1675, 0.1673, 0.5338], ["Ga", 0.3335, 0.4991, 0.5339], ["Ga", 0.4988, 0.8334, 0.5335], ["Ga", 0.5002, 0.3338, 0.535], ["Ga", 0.665, 0.6661, 0.5325], ["Ga", 0.8339, 0.0015, 0.5333], ["Ga", 0.6663, 0.1661, 0.5342], ["Ga", 0.8342, 0.4983, 0.5332], ["Ga", 0.0016, 0.8358, 0.5329], ["Ga", 0.0001, 0.3334, 0.5337], ["N", 0.0, 0.5, 0.5201], ["N", 0.1667, 0.8333, 0.5201], ["N", 0.0, 0.0, 0.5201], ["N", 0.1667, 0.3333, 0.5201], ["N", 0.3333, 0.6667, 0.5201], ["N", 0.3333, 0.1667, 0.5201], ["N", 0.5, 0.5, 0.5201], ["N", 0.6667, 0.8333, 0.5201], ["N", 0.5, 0.0, 0.5201], ["N", 0.6667, 0.3333, 0.5201], ["N", 0.8333, 0.6667, 0.5201], ["N", 0.8333, 0.1667, 0.5201], ["Ga", 0.0, 0.5, 0.4791], ["Ga", 0.1667, 0.8333, 0.4791], ["Ga", 0.0, 0.0, 0.4791], ["Ga", 0.1667, 0.3333, 0.4791], ["Ga", 0.3333, 0.6667, 0.4791], ["Ga", 0.3333, 0.1667, 0.4791], ["Ga", 0.5, 0.5, 0.4791], ["Ga", 0.6667, 0.8333, 0.4791], ["Ga", 0.5, 0.0, 0.4791], ["Ga", 0.6667, 0.3333, 0.4791], ["Ga", 0.8333, 0.6667, 0.4791], ["Ga", 0.8333, 0.1667, 0.4791], ["N", 0.1667, 0.6667, 0.4657], ["N", 0.3333, 1.0, 0.4657], ["N", 0.1667, 0.1667, 0.4657], ["N", 0.3333, 0.5, 0.4657], ["N", 0.5, 0.8333, 0.4657], ["N", 0.5, 0.3333, 0.4657], ["N", 0.6667, 0.6667, 0.4657], ["N", 0.8333, 1.0, 0.4657], ["N", 0.6667, 0.1667, 0.4657], ["N", 0.8333, 0.5, 0.4657], ["N", 0.0, 0.8333, 0.4657], ["N", 1.0, 0.3333, 0.4657], ["Ga", 0.1667, 0.6667, 0.4247], ["Ga", 0.3333, 1.0, 0.4247], ["Ga", 0.1667, 0.1667, 0.4247], ["Ga", 0.3333, 0.5, 0.4247], ["Ga", 0.5, 0.8333, 0.4247], ["Ga", 0.5, 0.3333, 0.4247], ["Ga", 0.6667, 0.6667, 0.4247], ["Ga", 0.8333, 1.0, 0.4247], ["Ga", 0.6667, 0.1667, 0.4247], ["Ga", 0.8333, 0.5, 0.4247], ["Ga", 0.0, 0.8333, 0.4247], ["Ga", 1.0, 0.3333, 0.4247], ["N", 0.0, 0.5, 0.4112], ["N", 0.1667, 0.8333, 0.4112], ["N", 0.0, 0.0, 0.4112], ["N", 0.1667, 0.3333, 0.4112], ["N", 0.3333, 0.6667, 0.4112], ["N", 0.3333, 0.1667, 0.4112], ["N", 0.5, 0.5, 0.4112], ["N", 0.6667, 0.8333, 0.4112], ["N", 0.5, 0.0, 0.4112], ["N", 0.6667, 0.3333, 0.4112], ["N", 0.8333, 0.6667, 0.4112], ["N", 0.8333, 0.1667, 0.4112], ["Ga", 0.0, 0.5, 0.3702], ["Ga", 0.1667, 0.8333, 0.3702], ["Ga", 0.0, 0.0, 0.3702], ["Ga", 0.1667, 0.3333, 0.3702], ["Ga", 0.3333, 0.6667, 0.3702], ["Ga", 0.3333, 0.1667, 0.3702], ["Ga", 0.5, 0.5, 0.3702], ["Ga", 0.6667, 0.8333, 0.3702], ["Ga", 0.5, 0.0, 0.3702], ["Ga", 0.6667, 0.3333, 0.3702], ["Ga", 0.8333, 0.6667, 0.3702], ["Ga", 0.8333, 0.1667, 0.3702], ["N", 0.1667, 0.6667, 0.3568], ["N", 0.3333, 1.0, 0.3568], ["N", 0.1667, 0.1667, 0.3568], ["N", 0.3333, 0.5, 0.3568], ["N", 0.5, 0.8333, 0.3568], ["N", 0.5, 0.3333, 0.3568], ["N", 0.6667, 0.6667, 0.3568], ["N", 0.8333, 1.0, 0.3568], ["N", 0.6667, 0.1667, 0.3568], ["N", 0.8333, 0.5, 0.3568], ["N", 0.0, 0.8333, 0.3568], ["N", 1.0, 0.3333, 0.3568], ["H", 0.3333, 1.0, 0.3355], ["H", 0.1667, 0.1667, 0.3355], ["H", 0.3333, 0.5, 0.3355], ["H", 0.5, 0.8333, 0.3355], ["H", 0.6667, 0.6667, 0.3355], ["H", 0.6667, 0.1667, 0.3355], ["H", 0.8333, 0.5, 0.3355], ["H", 0.0, 0.8333, 0.3355], ["H", 1.0, 0.3333, 0.3355], ["Ga", 0.0067, 0.5016, 0.9989], ["Ga", 0.1675, 0.8335, 0.0013], ["Ga", 0.9998, 0.9975, 0.9998], ["Ga", 0.1532, 0.3211, 0.9989], ["Ga", 0.3316, 0.6662, 0.0015], ["Ga", 0.3336, 0.1642, 0.0001], ["Ga", 0.5007, 0.5012, 0.9986], ["Ga", 0.6654, 0.8337, 0.0027], ["Ga", 0.498, 0.0012, 0.0018], ["Ga", 0.6726, 0.3371, 0.0], ["Ga", 0.8359, 0.6699, 0.0022], ["Ga", 0.8242, 0.1584, 0.9975], ["N", 0.1664, 0.6655, 0.0147], ["N", 0.3313, 0.0013, 0.015], ["N", 0.167, 0.1647, 0.0132], ["N", 0.327, 0.4924, 0.0112], ["N", 0.498, 0.8323, 0.0144], ["N", 0.5023, 0.3348, 0.0119], ["N", 0.6648, 0.665, 0.0146], ["N", 0.835, 0.0002, 0.0136], ["N", 0.6654, 0.1687, 0.0136], ["N", 0.8401, 0.5035, 0.0129], ["N", 0.002, 0.8356, 0.0143], ["N", 0.9913, 0.328, 0.0126], ["Ga", 0.166, 0.6663, 0.0548], ["Ga", 0.3328, 0.0003, 0.0549], ["Ga", 0.1668, 0.1664, 0.0541], ["Ga", 0.3322, 0.4982, 0.0535], ["Ga", 0.4995, 0.8333, 0.0549], ["Ga", 0.5005, 0.3335, 0.0536], ["Ga", 0.6661, 0.6661, 0.0548], ["Ga", 0.8344, 0.0011, 0.0542], ["Ga", 0.6672, 0.1672, 0.0542], ["Ga", 0.835, 0.5005, 0.0541], ["Ga", 0.0008, 0.8344, 0.0547], ["Ga", 0.9981, 0.3324, 0.0536], ["N", 0.0, 0.5, 0.0678], ["N", 0.1667, 0.8333, 0.0678], ["N", 0.0, 0.0, 0.0678], ["N", 0.1667, 0.3333, 0.0678], ["N", 0.3333, 0.6667, 0.0678], ["N", 0.3333, 0.1667, 0.0678], ["N", 0.5, 0.5, 0.0678], ["N", 0.6667, 0.8333, 0.0678], ["N", 0.5, 0.0, 0.0678], ["N", 0.6667, 0.3333, 0.0678], ["N", 0.8333, 0.6667, 0.0678], ["N", 0.8333, 0.1667, 0.0678], ["Ga", 0.0, 0.5, 0.1088], ["Ga", 0.1667, 0.8333, 0.1088], ["Ga", 0.0, 0.0, 0.1088], ["Ga", 0.1667, 0.3333, 0.1088], ["Ga", 0.3333, 0.6667, 0.1088], ["Ga", 0.3333, 0.1667, 0.1088], ["Ga", 0.5, 0.5, 0.1088], ["Ga", 0.6667, 0.8333, 0.1088], ["Ga", 0.5, 0.0, 0.1088], ["Ga", 0.6667, 0.3333, 0.1088], ["Ga", 0.8333, 0.6667, 0.1088], ["Ga", 0.8333, 0.1667, 0.1088], ["N", 0.1667, 0.6667, 0.1223], ["N", 0.3333, 1.0, 0.1223], ["N", 0.1667, 0.1667, 0.1223], ["N", 0.3333, 0.5, 0.1223], ["N", 0.5, 0.8333, 0.1223], ["N", 0.5, 0.3333, 0.1223], ["N", 0.6667, 0.6667, 0.1223], ["N", 0.8333, 1.0, 0.1223], ["N", 0.6667, 0.1667, 0.1223], ["N", 0.8333, 0.5, 0.1223], ["N", 0.0, 0.8333, 0.1223], ["N", 1.0, 0.3333, 0.1223], ["Ga", 0.1667, 0.6667, 0.1633], ["Ga", 0.3333, 1.0, 0.1633], ["Ga", 0.1667, 0.1667, 0.1633], ["Ga", 0.3333, 0.5, 0.1633], ["Ga", 0.5, 0.8333, 0.1633], ["Ga", 0.5, 0.3333, 0.1633], ["Ga", 0.6667, 0.6667, 0.1633], ["Ga", 0.8333, 1.0, 0.1633], ["Ga", 0.6667, 0.1667, 0.1633], ["Ga", 0.8333, 0.5, 0.1633], ["Ga", 0.0, 0.8333, 0.1633], ["Ga", 1.0, 0.3333, 0.1633], ["N", 0.0, 0.5, 0.1767], ["N", 0.1667, 0.8333, 0.1767], ["N", 0.0, 0.0, 0.1767], ["N", 0.1667, 0.3333, 0.1767], ["N", 0.3333, 0.6667, 0.1767], ["N", 0.3333, 0.1667, 0.1767], ["N", 0.5, 0.5, 0.1767], ["N", 0.6667, 0.8333, 0.1767], ["N", 0.5, 0.0, 0.1767], ["N", 0.6667, 0.3333, 0.1767], ["N", 0.8333, 0.6667, 0.1767], ["N", 0.8333, 0.1667, 0.1767], ["Ga", 0.0, 0.5, 0.2177], ["Ga", 0.1667, 0.8333, 0.2177], ["Ga", 0.0, 0.0, 0.2177], ["Ga", 0.1667, 0.3333, 0.2177], ["Ga", 0.3333, 0.6667, 0.2177], ["Ga", 0.3333, 0.1667, 0.2177], ["Ga", 0.5, 0.5, 0.2177], ["Ga", 0.6667, 0.8333, 0.2177], ["Ga", 0.5, 0.0, 0.2177], ["Ga", 0.6667, 0.3333, 0.2177], ["Ga", 0.8333, 0.6667, 0.2177], ["Ga", 0.8333, 0.1667, 0.2177], ["N", 0.1667, 0.6667, 0.2311], ["N", 0.3333, 1.0, 0.2311], ["N", 0.1667, 0.1667, 0.2311], ["N", 0.3333, 0.5, 0.2311], ["N", 0.5, 0.8333, 0.2311], ["N", 0.5, 0.3333, 0.2311], ["N", 0.6667, 0.6667, 0.2311], ["N", 0.8333, 1.0, 0.2311], ["N", 0.6667, 0.1667, 0.2311], ["N", 0.8333, 0.5, 0.2311], ["N", 0.0, 0.8333, 0.2311], ["N", 1.0, 0.3333, 0.2311], ["H", 0.3333, 1.0, 0.2525], ["H", 0.1667, 0.1667, 0.2525], ["H", 0.3333, 0.5, 0.2525], ["H", 0.5, 0.8333, 0.2525], ["H", 0.6667, 0.6667, 0.2525], ["H", 0.6667, 0.1667, 0.2525], ["H", 0.8333, 0.5, 0.2525], ["H", 0.0, 0.8333, 0.2525], ["H", 1.0, 0.3333, 0.2525], ["O", 0.4628, 0.0952, 0.6757], ["O", 0.6129, 0.9091, 0.7115], ["O", 0.1616, 0.8451, 0.6734], ["O", 0.6716, 0.8245, 0.6228], ["O", 0.6455, 0.8058, 0.8589], ["O", 0.1279, 0.2968, 0.8326], ["O", 0.8361, 0.9926, 0.6753], ["Ta", 0.6979, 0.3959, 0.9249], ["O", 0.1394, 0.3228, 0.6261], ["Ta", 0.4738, 0.9797, 0.8184], ["O", 0.1876, 0.6327, 0.6747], ["O", 0.9977, 0.9947, 0.9604], ["P", 0.1888, 0.5568, 0.9428], ["O", 0.0341, 0.6968, 0.8146], ["O", 0.4528, 0.9801, 0.9653], ["O", 0.6318, 0.0907, 0.8397], ["O", 0.2223, 0.4535, 0.9317], ["Ta", 0.693, 0.6822, 0.9432], ["O", 0.7206, 0.5662, 0.9152], ["Ta", 0.7254, 0.2061, 0.8721], ["O", 0.5952, 0.625, 0.7117], ["O", 0.9963, 0.614, 0.7648], ["O", 0.2774, 0.4366, 0.6749], ["P", 0.0283, 0.7387, 0.7839], ["O", 0.5818, 0.2693, 0.8649], ["Ta", 0.7067, 0.824, 0.6951], ["O", 0.0539, 0.5013, 0.9611], ["O", 0.3158, 0.6722, 0.9627], ["O", 0.1199, 0.1775, 0.6742], ["O", 0.5187, 0.6088, 0.8232], ["P", 0.6084, 0.1872, 0.6882], ["O", 0.6592, 0.8212, 0.9642], ["O", 0.9046, 0.245, 0.8566], ["O", 0.9043, 0.0953, 0.924], ["O", 0.8389, 0.7011, 0.9643], ["O", 0.9239, 0.042, 0.7738], ["O", 0.6419, 0.8851, 0.7638], ["O", 0.4219, 0.6161, 0.7469], ["O", 0.244, 0.6548, 0.787], ["O", 0.9427, 0.5797, 0.6729], ["O", 0.985, 0.0277, 0.6253], ["P", 0.6167, 0.7029, 0.6441], ["O", 0.6826, 0.3488, 0.6845], ["O", 0.6819, 0.08, 0.8987], ["O", 0.7189, 0.3679, 0.9619], ["O", 0.4008, 0.1065, 0.8317], ["O", 0.8967, 0.2049, 0.8059], ["P", 0.2537, 0.2958, 0.6881], ["O", 0.5101, 0.2813, 0.919], ["O", 0.3747, 0.277, 0.6879], ["O", 0.7887, 0.1575, 0.7576], ["O", 0.3018, 0.4121, 0.7892], ["O", 0.5363, 0.5325, 0.9605], ["Ta", 0.3179, 0.9831, 0.6454], ["Ta", 0.1947, 0.707, 0.7472], ["O", 0.5977, 0.1441, 0.7194], ["Ta", 0.3404, 0.4467, 0.8262], ["Ta", 0.2533, 0.4217, 0.7496], ["O", 0.8157, 0.8534, 0.7284], ["P", 0.6126, 0.7729, 0.8294], ["O", 0.2784, 0.5654, 0.8412], ["O", 0.7361, 0.8166, 0.809], ["O", 0.4975, 0.867, 0.9235], ["O", 0.061, 0.2411, 0.9643], ["O", 0.4599, 0.978, 0.6258], ["O", 0.4371, 0.4144, 0.7431], ["P", 0.5339, 0.573, 0.7405], ["O", 0.3262, 0.1595, 0.9612], ["O", 0.3025, 0.6176, 0.624], ["O", 0.3166, 0.1292, 0.627], ["O", 0.7192, 0.169, 0.6715], ["O", 0.196, 0.2995, 0.7187], ["O", 0.0554, 0.2981, 0.765], ["O", 0.7276, 0.8237, 0.9161], ["O", 0.5245, 0.8357, 0.8164], ["O", 0.7246, 0.3599, 0.6267], ["O", 0.7387, 0.0869, 0.9631], ["P", 0.4301, 0.2146, 0.8547], ["O", 0.3004, 0.8332, 0.8346], ["O", 0.2945, 0.9738, 0.9158], ["O", 0.0171, 0.4488, 0.8248], ["O", 0.1747, 0.823, 0.9638], ["O", 0.9895, 0.3341, 0.6682], ["Ta", 0.5754, 0.9898, 0.7443], ["O", 0.1485, 0.1592, 0.9221], ["Ta", 0.689, 0.9603, 0.9325], ["Ta", 0.7846, 0.8384, 0.7686], ["O", 0.1762, 0.8481, 0.7733], ["O", 0.8463, 0.1845, 0.6266], ["O", 0.65, 0.6348, 0.7628], ["O", 0.3789, 0.8534, 0.7396], ["O", 0.1934, 0.6647, 0.9213], ["Ta", 0.3151, 0.1466, 0.9229], ["O", 0.1783, 0.5342, 0.7372], ["O", 0.4173, 0.3358, 0.8408], ["O", 0.9284, 0.793, 0.7805], ["O", 0.8026, 0.3621, 0.898], ["O", 0.5114, 0.0301, 0.7811], ["Ta", 0.8376, 0.3709, 0.6564], ["O", 0.179, 0.8414, 0.6228], ["O", 0.5353, 0.7331, 0.6664], ["O", 0.5407, 0.5622, 0.628], ["O", 0.0933, 0.7055, 0.7147], ["P", 0.9943, 0.303, 0.8301], ["Ta", 0.958, 0.1364, 0.6511], ["Ta", 0.1762, 0.4868, 0.6486], ["O", 0.0091, 0.4863, 0.6279], ["P", 0.0916, 0.6913, 0.6822], ["O", 0.327, 0.1646, 0.8786], ["Ta", 0.1853, 0.6493, 0.8222], ["P", 0.9149, 0.1756, 0.7733], ["O", 0.7417, 0.7199, 0.6617], ["Ta", 0.3237, 0.8506, 0.9402], ["P", 0.0253, 0.1243, 0.9429]]}, "definitions": "The barrier for holes is the channel's valence edge less the insulator's, and that for electrons is the insulator's conduction edge less the channel's. By our own rule, the glass's valence edge passes over one filled level for every 20 anions, which in oxides usually puts it 0.2 to 0.7 eV under the highest, and with nitrogen can put it further. Its conduction edge passes over up to as many empty levels that are spread over fewer than ten atoms.", "run_times": ["r²SCAN and HSE06 on the channel's crystal (4 atoms): 11 s on 16 vCPUs (Intel Xeon).", "melt, quench and vibrations of the glass with PET-MAD, 6 runs (105 atoms): 2,458 to 2,575 s each on 4 vCPUs (AMD EPYC).", "r²SCAN relaxation of the glass in the DFT code, 6 runs (105 atoms): 384 to 1,016 s each on 16 vCPUs (AMD EPYC, Intel Xeon).", "levels of the glass in the DFT code, once with HSE06 and twice with dielectric-dependent PBE0, 6 runs (105 atoms): 274 to 601 s each on 16 vCPUs (AMD EPYC, Intel Xeon).", "melt and quench of the insulator on the channel with PET-MAD, 10 runs (282 atoms): 1,013 to 1,696 s each on 16 vCPUs (AMD EPYC, Intel Xeon).", "r²SCAN relaxation of the stack in the DFT code, 10 runs (372 atoms): 425 to 1,345 s each on 16 vCPUs (AMD EPYC, Intel Xeon)."]}